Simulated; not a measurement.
{"formula": "CrF4", "space_group": "P2_1/c", "property": "magnetic ordering temperature, exchange couplings and magnons", "method": {"name": "r²SCAN+U+rVV10 (U = 1 eV on Cr) fit to collinear orders' energies, with a classical Monte Carlo", "program": "The DFT code and UppASD 6.0.2", "known_error": "On oxides and fluorides with a U it was mostly too low, and came within a quarter of the measured ordering temperature for 7 of 9 in our first test but only 1 of 11 in a second, where it gave 0.1 to 2 times the measured one, and it was far too high for a ferromagnetic iodide."}, "notes": ["These values belong to the calculated collinear order, which may well not be the real one, and another order would have others.", "The couplings are from the energies of collinear orders, with the relaxed crystal held. 21 runs were made, in cells of up to 20 atoms. The k-meshes have 81 to 162 points.", "The Curie–Weiss temperature is much rougher than an ordering temperature, and can have the wrong sign where couplings compete.", "A coupling's neighbours are the number of such pairs that an atom of its first site has, on average.", "With the same couplings, quantum spins S would have mean-field and Curie–Weiss temperatures (S + 1)/S times as large as these classical ones.", "With a U the couplings and magnons may still be too strong. Classical spins order too low, which can hide that in the temperature.", "The remaining notes are on the crystal's structure and ground state.", "In our tests on five chlorides and bromides, the gap in r²SCAN with a U was up to 1.5 eV too narrow. We have tested no fluoride, whose gap may be several eV too narrow.", "r²SCAN+U+rVV10 can choose the wrong magnetic order, or give one to a crystal that really has none."], "caution": "Some of these results are doubtful; see the notes after them.", "structure": {"cell": {"a": 5.166, "b": 4.771, "c": 5.232, "beta": 116.81}, "sites": [["Cr", "2a", 0, 0, 0], ["F", "4e", 0.1148, 0.1883, 0.358], ["F", "4e", 0.3451, 0.6396, 0.6249]], "relaxed_in": "r²SCAN+U+rVV10 (U = 1 eV on Cr)", "starting_structure": "a calculated one from the Open Quantum Materials Database"}, "values": {"curie_temperature_K": 4.3, "mean_field_temperature_K": 5.4, "curie_weiss_temperature_K": 5.4, "model_keeps_the_order": true, "magnon_bandwidth_meV": 2.2, "spin_wave_stiffness_meV_Å2": 6.0, "exchange_stiffness_pJ_per_m": 0.08, "mean_spins_with_what_they_induce_μB": {"Cr": 2.0}, "chief_couplings": [{"pair": "Cr–Cr", "distance_Å": 3.54, "neighbours": 4, "J_meV": 0.16}, {"pair": "Cr–Cr", "distance_Å": 5.17, "neighbours": 2, "J_meV": 0.07}, {"pair": "Cr–Cr", "distance_Å": 5.2, "neighbours": 4, "J_meV": 0.1}, {"pair": "Cr–Cr", "distance_Å": 5.23, "neighbours": 2, "J_meV": -0.07}, {"pair": "Cr–Cr", "distance_Å": 5.45, "neighbours": 2, "J_meV": -0.03}, {"pair": "Cr–Cr", "distance_Å": 7.08, "neighbours": 2, "J_meV": 0.19}, {"pair": "Cr–Cr", "distance_Å": 7.24, "neighbours": 2, "J_meV": 0.0}]}, "measured": ["Measured on CrF4 (amorphous): Curie-Weiss temperature -70 K."], "ground_state": {"method": "r²SCAN+U+rVV10", "program": "dft", "energy_above_hull_meV_per_atom": 40, "magnetic_order": "ferromagnetic", "kind_of_order_is_decided_in_this_method": false}, "notes_on_the_results": {"notes": ["Some of its fitted couplings may be false, so none of these values can be relied on.", "They are fitted to E = −Σ J e·e over pairs of unit vectors, so a positive J favours parallel spins. There are 9 couplings, out to 7.2 Å, which take in those of longer bonds. Of the couplings, 2 are too small to tell from none, and taken as none. The fit has no separate term for 4 bonds within that reach, the shortest at 7.03 Å, so their couplings are either missing or taken in by others. The fit misses the energies by 0.00 meV per spin, where those energies span 1.1 meV per spin.", "All of one atom's couplings add up to: Cr +1.39 meV.", "In the model this order is stable against every small turn, so no spiral, canting or other order lies lower.", "The magnons are from linear spin-wave theory without anisotropy. Their stiffness is the geometric mean of three principal values that run from 4.6 to 7.4 meV Å².", "The fit has strong couplings of opposite signs at about 5.2 Å. They may stand in for a longer bond that it lacks, in which case its ordering temperature and magnons may be far off.", "The remaining notes are on the crystal's structure and ground state.", "The crystal lies 40 meV per atom above another structure of this formula, a measured one (COD 1535142) in space group C2/c.", "The magnetic order is undecided, since the lowest states are too close to rank with confidence.", "The gap depends on the order: in r²SCAN+U+rVV10 and on the same k-points, another state, with opposed spins and no net moment, has a gap that is 0.10 eV wider."]}, "run_times": {"this_property": ["r²SCAN+U+rVV10 single point, 20 runs (spin-polarised): from 12 s (20 atoms, 90 k-points) to 45 s (20 atoms, 108 k-points) on 16 vCPUs (Intel Xeon), summing to 7.2 min.", "r²SCAN+U+rVV10 single point (10 atoms, 162 k-points, spin-polarised): 16 s on 4 vCPUs (AMD EPYC).", "UppASD, classical Heisenberg Monte Carlo temperature scan with the model's ground state and spin waves (2 spins and 18 couplings per cell, supercells of some thousands of spins): 29 s on 16 vCPUs (AMD EPYC).", "Together these used 2.1 vCPU-hours."]}}